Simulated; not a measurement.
{"formula": "GdFeO3", "space_group": "Pnma", "property": "the optical frequencies, with the atoms that move in each", "method": {"name": "lattice dynamics at Γ, starting from the crystal as relaxed in B3LYP", "program": "our DFT code", "run_in": "B3LYP", "as_run": ["Our DFT code calculated the vibrations at Γ by perturbation theory in B3LYP, for the relaxed crystal, in its magnetic order and averaged over that order's domains. The force constants come from a coarser k-mesh than usual, on which soft polar vibrations come out too soft."], "in_general": "The harmonic frequencies at the zone centre of the primitive cell are calculated in the ground state's own method and magnetic order, for a metal or an insulator. They leave out the longitudinal shift, anharmonicity and the rest of the zone, so they can't show that a crystal is stable. Against 15 or more crystals' measurements, r²SCAN's and HSE06's highest frequency was typically 2 or 3% off, more if soft. Our DFT code gives the force constants, or VASP the forces on displaced atoms, from which our own scripts take them. The scripts impose the crystal's symmetry and the acoustic sum rule, and find the modes."}, "notes": ["Our DFT code calculated the vibrations at Γ by perturbation theory in B3LYP, for the relaxed crystal, in its magnetic order and averaged over that order's domains. The force constants come from a coarser k-mesh than usual, on which soft polar vibrations come out too soft."], "values": {"lowest_optical_vibration_at_Γ_in_cm⁻¹": 77, "highest_vibration_at_Γ_without_the_longitudinal_shift_in_cm⁻¹": 632}, "structure": {"cell": {"a": 5.665, "b": 7.738, "c": 5.389}, "sites": [["Gd", "4c", 0.0642, 0.25, 0.4834], ["Fe", "4a", 0, 0, 0], ["O", "4c", 0.464, 0.25, 0.605], ["O", "8d", 0.1984, 0.5546, 0.6976]], "relaxed_in": "B3LYP", "starting_structure": "a measured one from the Crystallography Open Database"}, "notes_on_the_results": {"notes": ["Optical vibrations at Γ in cm⁻¹, each with the element that has the largest share of its kinetic energy: 77 (84% Gd), 93 (79% Gd), 103 (78% Gd), 107 (98% Gd), 109 (98% Gd), 121 (96% Gd), 132 (89% Gd), 144 (87% Gd), 144 (37% O), 155 (98% Gd), 155 (75% Fe), 155 (63% Fe), 167 (36% Gd), 181 (64% Fe), 183 (96% Fe), 215 (63% O), 217 (62% Fe), 222 (59% O), 237 (93% O), 238 (75% Fe), 245 (89% O), 267 (66% Fe), 272 (51% O), 288 (51% Fe), 288 (98% O), 291 (82% Fe), 296 (78% Fe), 301 (83% O), 311 (96% O), 322 (88% O), 322 (57% O), 325 (100% O), 329 (97% O), 330 (60% O), 331 (46% O), 344 (98% O), 372 (100% O), 373 (83% O), 376 (100% O), 379 (99% O), 392 (99% O), 403 (86% O), 439 (98% O), 451 (100% O), 458 (99% O), 468 (99% O), 471 (100% O), 484 (98% O), 488 (99% O), 495 (99% O), 497 (99% O), 524 (98% O), 526 (83% O), 528 (100% O), 582 (97% O), 605 (100% O), 632 (100% O). In a polar crystal these are the transverse frequencies.", "Each element's frequency in cm⁻¹, if one of its atoms moved in every primitive cell, all in step, with the other atoms held, as a root mean square over sites and directions: Gd 142, Fe 247 and O 404. The root mean square of all the frequencies at Γ, with the three acoustic ones as zero, is 338 cm⁻¹."]}, "run_times": {"this_calculation": ["Our DFT code, B3LYP DFPT Γ-point phonons with their ground state (20 atoms, 3×3×3 k-mesh, spin-polarised): 60 min on 32 vCPUs (AMD EPYC)."]}}